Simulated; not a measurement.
{"formula": "LiTa3O8", "space_group": "C2/c", "property": "point defect", "of": {"defect": "O vacancy", "site": ["O", "8f", 0.1461, 0.0491, 0.064]}, "method": {"name": "r²SCAN supercell at one k-point, searched from several starting structures in PBEsol, corrected for its size, and set against HSE06's band edges", "program": "VASP 6.6.1, with our DFT code for the band edges and the permittivity, and pydefect 0.10.1 for the correction", "known_error": "Seven anion vacancies' levels were 0.6 eV from measured ones on average; formation energies were 0.5 eV off for Schottky and Frenkel pairs, nearly all in halides, and a like calculation of neutral oxygen vacancies was 0.8 eV off."}, "notes": ["The remaining notes are on the crystal's structure and ground state.", "In a wide-gap oxide of Ti, V, Nb, Ta, Mo or W, the gap in r²SCAN is typically 0 to 15% below the measured edge of absorption, by our tests."], "caution": "Some of these results are doubtful; see the notes after them.", "structure": {"cell": {"a": 9.429, "b": 11.566, "c": 5.045, "beta": 90.94}, "sites": [["Li", "4e", 0, 0.1572, 0.25], ["Ta", "4e", 0, 0.6692, 0.25], ["Ta", "8f", 0.2406, 0.0868, 0.7463], ["O", "8f", 0.1166, 0.3219, 0.0754], ["O", "8f", 0.1167, 0.1969, 0.6048], ["O", "8f", 0.1325, 0.4365, 0.5817], ["O", "8f", 0.1461, 0.0491, 0.064]], "relaxed_in": "r²SCAN", "starting_structure": "a measured one from the Crystallography Open Database"}, "values": {"host_band_gap_eV": 4.94, "stable_charges": [2, 1, 0], "further_charges_may_be_stable": true, "transition_levels": [{"charges": "+2/+1", "above_valence_band_eV": 3.83, "below_conduction_band_eV": 1.11}, {"charges": "+1/0", "above_valence_band_eV": 3.96, "below_conduction_band_eV": 0.98}], "formation_energy_with_fermi_level_at_valence_band_top_eV": {"+2": -5.92, "+1": -2.1, "0": 1.87}, "formation_energy_with_fermi_level_in_mid_gap_eV": -0.98, "growth_for_these_energies": {"favours_the_defect": "most", "chemical_potentials_from_elements_at_0_K_eV": {"O": -4.19}, "in_equilibrium_with": ["solid LiTaO₃ from the Materials Project", "solid LiTa₄O₈ (structure by analogy)"]}, "opposite_growth": {"chemical_potentials_from_elements_at_0_K_eV": {"O": -1.1}, "in_equilibrium_with": ["O₂ gas at 1000 K and 1 bar"], "adds_to_formation_energy_eV": 3.09}, "unpaired_electrons": {"+2": 0, "+1": 1, "0": 0}, "capture_of_a_carrier": {"charge_before": 1, "captures": "hole", "zero_phonon_line_eV": 3.83, "relaxation_energy_eV": 1.41, "mean_phonon_energy_meV": 59, "huang_rhys_factor": 24.1, "classical_barrier_to_nonradiative_capture_eV": 1.04, "emission_peak_if_radiative_eV": 2.42, "emission_width_at_300_K_eV": 0.75}}, "ground_state": {"method": "r²SCAN", "program": "our DFT code", "energy_above_hull_meV_per_atom": 0, "magnetic_order": "none"}, "notes_on_the_results": {"notes": ["Charges from +2 to 0 were calculated, in a supercell of 96 atoms whose images lie 10.1 Å apart. There, at one mean-value k-point, away from Γ, VASP relaxed eight defect structures with PBEsol, and then, with r²SCAN, the best at each charge that the defect held. A relaxation stops, often at its first step in the second functional, once it is predicted to gain under 4 meV more in the first or 8 meV in the second, and that gain is counted. One that runs out of steps may have up to 50 meV left. The size correction (after Kumagai and Oba) uses a static permittivity of 24 to 30 by axis. Of three sites it is on the one that is lowest at a charge of +2, by 0.09 and 0.58 eV in PBEsol. Its other charges were started only there, and on another site its levels may differ. Of the four sites that O has, only three were calculated.", "Aligned by the mean electrostatic potential, HSE06's valence-band top lies 0.70 eV below r²SCAN's, and its conduction-band bottom 0.33 eV above r²SCAN's, whose gap is 3.91 eV with the supercell's settings. These values leave out spin–orbit coupling, which narrows the ground state's gap by 0.03 eV. Unless it is said below, a deep level stays put while those edges move, so its depth changes by that edge's shift.", "At a charge of +2, its 2 nearest Ta (at first 1.90 to 2.02 Å away) move about 0.3 Å outwards, and its nearest Li (at first 2.09 Å away) moves about 0.45 Å outwards. At a charge of +1, with one unpaired electron and 68% of the atoms' spin on two Ta, its 2 nearest Ta (at first 1.90 to 2.02 Å away) move about 0.15 Å outwards, and its nearest Li (at first 2.09 Å away) moves about 0.4 Å outwards. At a charge of 0, its 2 nearest Ta (at first 1.90 to 2.02 Å away) move about 0.05 Å inwards, and its nearest Li (at first 2.09 Å away) moves about 0.35 Å outwards.", "At a charge of +1 the defect can capture a hole from the valence-band top, which frees 3.83 eV. The atoms then move, by 4.7 amu^½ Å in mass-weighted distance, and give 1.41 eV to phonons, so the emission peaks at 2.42 eV. Of that relaxation, 0.35 eV is the correction for the cell's size, mostly for the ions' polarisation beyond it. The motion and its forces are only those within the cell. By the forces that set off that motion, the phonons' mean energy is 59 meV, and so the Huang–Rhys factor is 24. That makes the band 0.68 eV wide at half its height in the cold, and 0.75 eV at 300 K. The two states' parabolas cross 1.0 eV up, which is the classical barrier to capture without light. Any error in HSE06's gap passes into these energies. Stiff modes rule the phonons' mean energy, so the Huang–Rhys factor is a lower bound. The hole is taken from its band's edge, though by this method it first traps itself in this crystal, by 0.77 eV, which would lower the zero-phonon line by as much. In our tests in GaN, this method's emission peaks were 0.15 to 0.9 eV too low.", "No run was made at a negative charge, since the search stops where PBEsol shows no level of the defect's own for more electrons, so such a state isn't ruled out.", "O₂ is taken as no richer than at 1000 K and 1 bar, and all else is at 0 K. With the Fermi level less than 2.96 eV above the valence-band top its energy is below zero, so it would form until it had pushed the Fermi level back.", "The charge +1 is stable by only 0.07 eV, which is within this method's error, so it may not be stable at all. In such a compound of Ta, HSE06's gap may be too wide as well as too narrow, and the levels' depths err with it. The edges' error also passes into the formation energies of charged states, and of those with a shallow or localised carrier.", "The remaining notes are on the crystal's structure and ground state.", "The crystal's relaxation moved far from the starting structure."]}, "run_times": {"this_property": ["Our DFT code, r²SCAN single point (24 atoms, 36 k-points): 11 s on 4 vCPUs (AMD EPYC).", "Our DFT code, HSE06 single point with band energies (24 atoms, 24 k-points, bands at 3 k-points): 90 s on 16 vCPUs (AMD EPYC).", "Our DFT code, r²SCAN single point with band energies (24 atoms, 90 k-points, bands at 4 k-points): 9 s on 16 vCPUs (AMD EPYC).", "Our DFT code, r²SCAN DFPT Γ-point phonons, permittivity and Born charges with their ground state (24 atoms, 36 k-points, further k-points of its own for the field's response): 46 s on 16 vCPUs (AMD EPYC).", "pydefect, finite-size charge corrections, 10 runs: 2 to 3 s each on 4 vCPUs (AMD EPYC), summing to 29 s.", "Its runs, timed or not, include those on the perfect crystal, and any on an element, but not those behind its hull of competing phases."]}}